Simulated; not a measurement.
{"formula": "AgPd4Se8", "space_group": "F-43m", "property": "electric field gradients and quadrupole couplings", "method": {"name": "r²SCAN", "program": "dft", "known_error": "In our tests on 74 crystals, 83 quadrupole couplings of various elements lay typically 10% from the measured ones, and within 25% four times in five, though small ones can be far off."}, "notes": ["The gradients are for atoms at rest. Vzz is the tensor's principal value of largest size. A site's number counts its element's sites in the structure's order."], "caution": "Some of these results are doubtful; see the notes after them.", "values": {"sites": {"Ag": {"Vzz_1e21_V_per_m2": 0.0}, "Pd": {"Vzz_1e21_V_per_m2": null}, "Se1": {"Vzz_1e21_V_per_m2": -2.86, "asymmetry": 0.0, "Vzz_axis": "along ⟨111⟩ (towards a neighbouring Ag)"}, "Se2": {"Vzz_1e21_V_per_m2": -1.67, "asymmetry": 0.0, "Vzz_axis": "along ⟨111⟩"}}}, "structure": {"cell": {"a": 10.616}, "sites": [["Ag", "4a", 0, 0, 0], ["Pd", "16e", 0.3776, 0.3776, 0.3776], ["Se", "16e", 0.1394, 0.1394, 0.1394], ["Se", "16e", 0.6139, 0.6139, 0.6139]], "relaxed_in": "r²SCAN", "starting_structure": "a calculated one from the Alexandria database"}, "ground_state": {"method": "r²SCAN", "program": "dft", "energy_above_hull_meV_per_atom": 36, "magnetic_order": "none"}, "notes_on_the_results": {"notes": ["In 10²¹ V/m², Vzz comes out as −2.13 (asymmetry 0.00) at Pd. That isn't given as a value, since it's what is left of large parts that cancel, on which our codes have disagreed.", "At Se2, a coarser mesh of k-points changes the gradient by 12%.", "By Löwdin's projections, Se1's p orbital along the axis of Vzz holds 1.52 electrons, and the two across it 1.46 each on average; Se2's p orbital along the axis of Vzz holds 1.46 electrons, and the two across it 1.43 each on average. These counts move charge from anions to cations, so they compare only between sites with like neighbours, and to about 0.03 electron. In our tests an imbalance of under 0.2 electron followed the gradient poorly."]}, "run_times": {"this_property": ["r²SCAN single point with electric field gradients, 2 runs (13 atoms): 22 s (7×7×7 k-mesh) and 34 s (9×9×9 k-mesh) on 4 vCPUs (AMD EPYC).", "r²SCAN single point (13 atoms, 7×7×7 k-mesh): 33 s on 4 vCPUs (AMD EPYC).", "Together these used 5.9 vCPU-minutes."]}}